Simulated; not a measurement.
{"formula": "HfAl3", "space_group": "I4/mmm", "property": "relaxed structure and ground state", "method": {"name": "r²SCAN", "program": "dft", "spin_orbit_shift_from": {"band gap": "r²SCAN+SOC", "formation energy": "r²SCAN+SOC"}, "in_general": "The crystal is relaxed with density functional theory in a plane-wave PAW code, using r²SCAN, a meta-GGA functional, with spin. DFT starts from a learned potential's guess (PET-MAD or PET-OMat) where that lies near the starting structure, and from the starting structure too where the guess goes far. A few collinear magnetic orders are tried wherever a moment survives, and the relaxation keeps the starting symmetry unless such an order lowers it. All this is at 0 K, for perfectly ordered crystals, without zero-point energy, spin–orbit coupling, a Hubbard U or long-range dispersion forces.", "caveats": ["In tests, the formation energies of hafnium's oxides and nitrides differed by up to 0.07 eV per atom between programs that used the same functional."]}, "structure": {"cell": {"a": 3.974, "c": 17.07}, "sites": [["Hf", "4e", 0, 0, 0.1194], ["Al", "4c", 0, 0.5, 0], ["Al", "4d", 0, 0.5, 0.25], ["Al", "4e", 0, 0, 0.3749]], "relaxed_in": "r²SCAN", "starting_structure": "a calculated one from the Materials Project", "before_relaxation": {"space_group": "I4/mmm", "cell": {"a": 3.97, "c": 17.086}, "sites": [["Hf", "4e", 0, 0, 0.1194], ["Al", "4c", 0, 0.5, 0], ["Al", "4d", 0, 0.5, 0.25], ["Al", "4e", 0, 0, 0.3751]]}}, "values": {"volume_Å3_per_atom": 16.85, "density_g_per_cm3": 6.39, "formation_energy_eV_per_atom": -0.439, "cohesive_energy_eV_per_atom": 4.72, "band_gap_eV": 0.0, "formation_energy_with_spin_orbit_eV_per_atom": -0.439, "band_gap_with_spin_orbit_eV": 0.0, "magnetic_order": "none"}, "notes_on_the_results": {"notes": ["Relaxed HfAl₃: space group I4/mmm, 8 atoms in the primitive cell, 16.85 Å³ per atom, 6.39 g/cm³", "Neighbours: Hf has 12 Al (4 at 2.81, 4 at 2.85 and 4 at 2.99 Å) [cuboctahedron]. Al1 has 8 Al (4 at 2.81 and 4 at 2.92 Å) and 4 Hf at 2.85 Å [cuboctahedron]. Al2 has 8 Al (4 at 2.81 and 4 at 2.92 Å) and 4 Hf at 2.99 Å [cuboctahedron]. Al3 has 4 Hf at 2.81 Å and 8 Al at 2.92 Å [cuboctahedron]. The shortest Hf–Hf distance is 3.97 Å.", "Formation energy: −0.439 eV per atom, from hcp Hf (space group P6_3/mmc) and fcc Al (space group Fm-3m).", "Cohesive energy: 4.72 eV per atom, from free atoms. The elements' own are Hf 6.36, Al 3.59. The calculated values leave out spin–orbit coupling, which lowers the cohesive energy of this crystal by 0.08 eV per atom, to 4.64. That estimate combines the change in its formation energy with those in the elements' own cohesive energies.", "Magnetism: no moments survive from a start with parallel spins.", "Band gap (r²SCAN): none, so it is a metal. The density of states at the Fermi level, averaged over about 0.1 eV, is 0.27 per eV per atom.", "In r²SCAN it is a metal with spin–orbit coupling and without it. The coupling hardly changes the density of states at the Fermi level.", "In r²SCAN the coupling hardly changes the formation energy."]}, "run_times": {"this_calculation": ["The learned potential PET-MAD, first guess at the structure, which DFT may not use (8 atoms): 7 s on 4 vCPUs (AMD EPYC).", "r²SCAN single point, 4 runs (8 atoms): from 5 s (64 k-points, spin-polarised) to 14 s (243 k-points, spin-polarised, light settings) on 4 vCPUs, summing to 34 s.", "r²SCAN relaxation (8 atoms, 400 k-points, 5 steps): 15 s on 4 vCPUs (Intel Xeon Platinum 8488C).", "r²SCAN single point with band energies (8 atoms, 400 k-points, bands at 157 k-points): 11 s on 4 vCPUs (AMD EPYC 9R45).", "r²SCAN single point with density of states (8 atoms, 144 k-points, 1,152-point k-mesh for the density of states): 6 s on 4 vCPUs (Intel Xeon 6975P-C).", "r²SCAN+SOC single point with density of states (8 atoms, 144 k-points, 1,152-point k-mesh for the density of states): 22 s on 4 vCPUs (Intel Xeon 6975P-C).", "Together these used 6.3 vCPU-minutes."]}}